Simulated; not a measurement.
{"formula": "TiNi", "space_group": "Pm-3m", "property": "the elastic constants, and the bulk, shear and Young's moduli", "method": {"name": "small strains, starting from the crystal as relaxed in optB88-vdW", "program": "VASP 6.6.1", "run_in": "optB88-vdW", "as_run": ["VASP strained the relaxed crystal, in optB88-vdW."], "in_general": "The cell is strained slightly along each independent direction, its atoms are relaxed, and the elastic constants are read from the stresses, in the ground state's own method and magnetic order. The moduli are Hill's means for a dense polycrystal at 0 K. They say how a perfect crystal gives at first, and nothing of when it yields or breaks. Our DFT code, VASP or ABINIT gives the forces and stresses, and our own scripts fit the constants to them. Outside our DFT code they also relax the atoms, and they correct VASP's stress for its cutoff."}, "notes": ["VASP strained the relaxed crystal, in optB88-vdW."], "caution": "Some of these results are doubtful; see the notes after them.", "structure": {"cell": {"a": 3}, "sites": [["Ti", "1a", 0, 0, 0], ["Ni", "1b", 0.5, 0.5, 0.5]], "relaxed_in": "optB88-vdW", "starting_structure": "a calculated one from the Materials Project"}, "values": {"bulk_modulus_in_GPa": 166, "shear_modulus_in_GPa": 24, "Young's_modulus_in_GPa": 70}, "notes_on_the_results": {"notes": ["Elastic constants in GPa (atoms relaxed under strains of about 2%): C₁₁ = 180, C₁₂ = 160, C₄₄ = 43.5.", "A polycrystal, by Hill's mean: bulk modulus 166 GPa, shear modulus 24.4 GPa, Young's modulus 69.8 GPa, Poisson's ratio 0.43. The crystal is so anisotropic that the mean is only a rough guide, since Reuss's and Voigt's bounds put the shear modulus between 18.6 and 30.1 GPa."]}, "run_times": {"this_calculation": ["The learned potential PET-OMat, finite-difference Hessian to precondition DFT's relaxation, 2 runs (2 atoms): 1 s each on 4 vCPUs (AMD EPYC).", "VASP, optB88-vdW relaxation in a fixed cell for the elastic constants, 2 runs (2 atoms, 27×27×27 k-mesh, 1 step): 3.9 to 5.3 min each on 16 vCPUs (AMD EPYC).", "Together these used 2.4 vCPU-hours."]}}